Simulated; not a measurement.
{"formula": "Ca3(BO3)2", "space_group": "Pnnm", "property": "dielectric response", "method": {"name": "r²SCAN perturbation theory, at 0 K", "program": "dft", "known_error": "In our tests against measurements, in r²SCAN, electronic permittivities of main-group and closed-shell compounds were typically 4% too high (65 crystals), and static ones under 20 were 4% off (85, mostly measured at room temperature)."}, "notes": ["The indices and the reflectance, at normal incidence, hold well below the gap and above the vibrations, and the polarisability is by Clausius and Mossotti's relation. A single permittivity is a mean over directions, and the single index and the reflectance follow from the mean electronic permittivity. The principal indices are listed lowest first, and the birefringence is their spread.", "Tensors have x along a and y in the plane of a and b, and a Born tensor is that of the atom at its site's listed position, with a row for each direction of the field. An element's sites are numbered in the structure's order.", "The listed frequencies are harmonic, at Γ and transverse, with each degenerate set given once. Stability away from Γ wasn't calculated.", "The remaining notes are on the crystal's structure and ground state.", "The gap in r²SCAN is typically 20 to 30% too narrow, by our tests."], "structure": {"cell": {"a": 4.832, "b": 6.105, "c": 9.224}, "sites": [["Ca", "2a", 0, 0, 0], ["Ca", "4f", 0, 0.5, 0.1875], ["B", "4g", 0.4628, 0.2595, 0], ["O", "4g", 0.2613, 0.6843, 0], ["O", "8h", 0.1794, 0.7195, 0.3714]], "relaxed_in": "r²SCAN", "starting_structure": "a guess, made by putting other elements into another crystal's structure, and relaxing or resizing it with learned potentials"}, "values": {"static_permittivity": 7.93, "electronic_permittivity": 2.87, "ionic_permittivity": 5.06, "refractive_index": 1.69, "principal_refractive_indices": [1.684, 1.695, 1.704], "birefringence": 0.02, "reflectance_below_the_gap": 0.066, "electronic_polarisability_Å3_per_formula_unit": 12.5, "static_permittivity_tensor": [[7.8, 0, 0], [0, 7.43, 0], [0, 0, 8.55]], "electronic_permittivity_tensor": [[2.9, 0, 0], [0, 2.83, 0], [0, 0, 2.87]], "born_charges_e": [{"site": "Ca1", "mean": 2.35, "tensor": [[2.58, 0.09, 0], [0.18, 2.62, 0], [0, 0, 1.84]]}, {"site": "Ca2", "mean": 2.38, "tensor": [[2.2, -0.01, 0], [0, 2.39, 0], [0, 0, 2.55]]}, {"site": "B", "mean": 2.04, "tensor": [[2.65, 0.55, 0], [0.55, 1.02, 0], [0, 0, 2.45]]}, {"site": "O1", "mean": -1.88, "tensor": [[-2.57, -0.22, 0], [-0.25, -1.66, 0], [0, 0, -1.42]]}, {"site": "O2", "mean": -1.85, "tensor": [[-1.78, 0.02, 0.31], [0.02, -1.53, -0.18], [0.29, -0.15, -2.25]]}], "infrared_active_frequencies_cm-1": [119, 133, 180, 192, 193, 257, 258, 260, 286, 303, 310, 331, 350, 354, 371, 392, 582, 614, 618, 715, 716, 895, 898, 1169, 1248, 1255], "permittivity_that_each_adds": [0.11, 0.09, 0.64, 0.0, 0.2, 0.18, 0.5, 0.01, 0.84, 0.72, 0.94, 0.04, 0.14, 0.04, 0.04, 0.03, 0.01, 0.0, 0.01, 0.13, 0.01, 0.0, 0.0, 0.19, 0.18, 0.01], "other_optical_frequencies_cm-1": [113, 133, 150, 181, 194, 202, 218, 230, 240, 245, 247, 253, 262, 268, 290, 301, 311, 318, 323, 326, 331, 344, 345, 556, 566, 569, 631, 643, 777, 778, 907, 913, 1151, 1174, 1237, 1256, 1278], "highest_polar_longitudinal_frequency_cm-1": 1369}, "ground_state": {"method": "r²SCAN", "program": "dft", "energy_above_hull_meV_per_atom": 28, "magnetic_order": "none"}, "notes_on_the_results": {"notes": ["Of the 5.06 that the ions add to the mean permittivity, 0.94 comes from the vibration at 310 cm⁻¹ (kinetic energy 52% O and 43% Ca), 0.84 from that at 286 cm⁻¹ (54% O and 42% Ca) and 0.72 from that at 303 cm⁻¹ (49% O and 43% Ca). The lowest vibration that adds 0.1 or more is at 119 cm⁻¹ (46% O and 45% Ca), and adds 0.11. The polar vibrations' mean frequency, weighted by what each adds and taken over inverse squares, is 252 cm⁻¹.", "The lowest optical vibration's kinetic energy is 75% Ca and 25% O, and the highest one's 71% B and 28% O.", "The structure's symmetry forbids piezoelectricity.", "The remaining notes are on the crystal's structure and ground state.", "The crystal lies 28 meV per atom above another structure of this formula, a measured one (COD 9007607) in space group R-3c."]}, "run_times": {"this_property": ["r²SCAN DFPT Γ-point phonons, permittivity and Born charges with their ground state (22 atoms, 36 k-points, further k-points of its own for the field's response): 33 s on 16 vCPUs (Intel Xeon)."]}}